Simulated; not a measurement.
{"material": "amorphous Nb₀.₈Ti₀.₂O₂.₀₆N₀.₂₃ on 4H-SiC", "family": "amorphous insulators on GaN and silicon carbide", "design": {"channel": "4H-SiC", "host": "Nb", "guest": "Ti", "share": 0.2, "nitrogen": 0.1}, "what": "one cell of amorphous Nb₀.₈Ti₀.₂O₂.₀₆N₀.₂₃", "formula": "Nb25Ti6N7O64", "method": "Quenched from the melt with the learned potential PET-MAD, which also gave the vibrations, and relaxed with its cell in r²SCAN (our DFT code). The gap with vibrations is from one snapshot, so its difference from the gap at rest is noisy. A gap is at Γ. It passes over one filled level for every 20 anions, and up to as many empty ones that are spread over fewer than ten atoms. The optical permittivity is from r²SCAN in VASP.", "check_against_measurements": {"summary": "Barriers for holes were compared with 18 photoemission values from three groups, mostly of simple oxides on GaN. A change of insulator within one group's values was 0.63 eV off, against 1.03 eV for predicting no change, but among the metal oxides alone it was hardly better than predicting no change. Barriers for electrons failed the same check (1.6 eV off, no better than no change), and oxynitrides, the interface's own dipole and the other properties are unchecked.", "properties": {"barrier for holes": {"bar": "missed, with an error in a change of 0.63 eV, where 0.5 was allowed and predicting no change gives 1.03", "least_change_taken_as_resolved": "0.65 eV"}}, "failed": {"barrier for electrons": "an error in a change of 1.63 eV, against a bar of 0.50 and 1.60 for predicting no change"}}, "known_limit": "Against 12 measured cases on GaN and SiC, ten of this method's conduction edges were within about 0.8 eV, as often high as low. MgO's was about 3 eV too low, and that of an oxide of Al and Ti 1.5 eV too high. So a change in the barrier for electrons between insulators was no better than predicting none.", "caveats": ["By our own rule, a cell is partly crystallised if its cations' strongest Bragg peak is over half a perfect crystal's. Glassy ones have 0.15 to 0.4 of it, and some lie between.", "The hybrid's gaps of these glasses can miss those of real films by about 2 eV either way. Silica's is 9.9 eV against a measured 8.9 (Afanas'ev and Stesmans, 2000), and MgO's barriers on GaN are 2.3 eV for holes and 0.1 for electrons, against a measured 1.2 and 2.8 (Supardan and colleagues, 2019)."], "quench_ps": 14.7, "partly_crystallised": false, "gap_ev": {"r2scan": 2.705, "hse06": 3.566, "dielectric_dependent_pbe0": 4.163, "dielectric_dependent_pbe0_with_vibrations": 4.059}, "cations": {"Nb": {"anions_around": 5.44, "median_bond_angstrom": 1.946}, "Ti": {"anions_around": 4.833, "median_bond_angstrom": 1.877}}, "largest_force_left_ev_angstrom": 0.048, "structure_from_learned_potential": {"lattice_angstrom": [[11.992, 0.0, 0.0], [0.0, 11.992, 0.0], [0.0, 0.0, 11.992]], "sites_fractional": [["O", 0.5444, 0.4785, 0.4345], ["Nb", 0.8398, 0.0883, 0.9742], ["Nb", 0.819, 0.9777, 0.6806], ["O", 0.4242, 0.6542, 0.8322], ["Nb", 0.2988, 0.7515, 0.885], ["O", 0.6314, 0.2521, 0.4594], ["O", 0.4977, 0.1247, 0.6216], ["Nb", 0.5077, 0.9491, 0.6338], ["O", 0.8236, 0.0053, 0.8424], ["O", 0.5666, 0.8096, 0.667], ["Nb", 0.6479, 0.1661, 0.5895], ["O", 0.6075, 0.7505, 0.8946], ["O", 0.0388, 0.355, 0.51], ["O", 0.4939, 0.4104, 0.2263], ["O", 0.5955, 0.2144, 0.2426], ["Nb", 0.0714, 0.9631, 0.8426], ["O", 0.0151, 0.6426, 0.0654], ["N", 0.2261, 0.6431, 0.761], ["Nb", 0.1808, 0.3476, 0.565], ["O", 0.6861, 0.0256, 0.2248], ["O", 0.9145, 0.4008, 0.3637], ["Nb", 0.5575, 0.4499, 0.0872], ["O", 0.1933, 0.8662, 0.828], ["O", 0.9758, 0.2673, 0.7379], ["N", 0.8973, 0.6515, 0.5889], ["O", 0.4091, 0.2054, 0.8195], ["O", 0.8276, 0.8859, 0.5424], ["O", 0.6389, 0.0297, 0.4724], ["O", 0.8094, 0.2317, 0.877], ["O", 0.8128, 0.1239, 0.6179], ["Nb", 0.1015, 0.7216, 0.4371], ["Ti", 0.5622, 0.6914, 0.762], ["Ti", 0.8418, 0.4842, 0.2722], ["N", 0.9802, 0.682, 0.8141], ["O", 0.3584, 0.8329, 0.198], ["O", 0.8412, 0.4162, 0.6035], ["O", 0.3853, 0.4228, 0.7792], ["Ti", 0.3083, 0.1248, 0.4461], ["O", 0.6588, 0.0065, 0.684], ["Nb", 0.8269, 0.6701, 0.7358], ["O", 0.444, 0.1442, 0.3817], ["O", 0.8698, 0.2191, 0.0764], ["O", 0.4364, 0.4607, 0.9865], ["O", 0.676, 0.6984, 0.4808], ["O", 0.8691, 0.4548, 0.1174], ["Ti", 0.755, 0.8954, 0.1788], ["Nb", 0.8236, 0.3238, 0.7418], ["O", 0.2233, 0.308, 0.9286], ["O", 0.4243, 0.9098, 0.5048], ["Nb", 0.859, 0.3521, 0.0002], ["Nb", 0.9401, 0.7264, 0.9784], ["O", 0.01, 0.1107, 0.9122], ["Nb", 0.3274, 0.0968, 0.7371], ["O", 0.7052, 0.4203, 0.2851], ["N", 0.2459, 0.263, 0.4557], ["Nb", 0.8232, 0.7588, 0.4515], ["O", 0.8245, 0.4354, 0.8459], ["O", 0.6749, 0.2801, 0.6948], ["Nb", 0.3594, 0.8646, 0.3603], ["O", 0.8505, 0.9883, 0.0908], ["O", 0.272, 0.9945, 0.3635], ["N", 0.4701, 0.6174, 0.6235], ["O", 0.1187, 0.7596, 0.586], ["O", 0.2321, 0.7663, 0.3678], ["Ti", 0.5851, 0.3609, 0.3424], ["Nb", 0.9404, 0.4895, 0.5059], ["O", 0.46, 0.2548, 0.0275], ["O", 0.1878, 0.2739, 0.7097], ["Nb", 0.5785, 0.0686, 0.3383], ["O", 0.0084, 0.8767, 0.9553], ["Nb", 0.0785, 0.6466, 0.6972], ["Nb", 0.3724, 0.3319, 0.9085], ["O", 0.7916, 0.8154, 0.7372], ["Nb", 0.581, 0.1798, 0.0875], ["Nb", 0.3476, 0.5532, 0.701], ["Nb", 0.4676, 0.895, 0.1081], ["O", 0.7764, 0.8262, 0.3117], ["O", 0.6808, 0.6016, 0.7314], ["O", 0.1899, 0.0896, 0.8247], ["O", 0.8522, 0.5947, 0.3823], ["Nb", 0.5351, 0.628, 0.4802], ["O", 0.0084, 0.3382, 0.9433], ["N", 0.6275, 0.5844, 0.0886], ["Ti", 0.687, 0.7048, 0.0137], ["O", 0.0777, 0.5717, 0.4323], ["N", 0.4031, 0.9619, 0.7499], ["O", 0.9754, 0.7915, 0.3887], ["O", 0.48, 0.0508, 0.1029], ["Nb", 0.0896, 0.2421, 0.8434], ["O", 0.4478, 0.7151, 0.3917], ["O", 0.8025, 0.6509, 0.92], ["O", 0.501, 0.9379, 0.2962], ["O", 0.8168, 0.7776, 0.0822], ["O", 0.404, 0.8535, 0.9744], ["O", 0.0512, 0.5031, 0.6492], ["O", 0.2732, 0.4814, 0.5813], ["O", 0.9902, 0.9584, 0.7137], ["O", 0.6169, 0.8356, 0.1117], ["O", 0.2371, 0.6915, 0.9966], ["O", 0.2767, 0.083, 0.5919], ["O", 0.6779, 0.1052, 0.9946], ["O", 0.6663, 0.3344, 0.0473]]}, "structure_after_r2scan": {"lattice_angstrom": [[12.421, 0.117, -0.147], [0.117, 11.576, 0.116], [-0.147, 0.116, 11.643]], "sites_fractional": [["O", 0.5635, 0.4954, 0.4424], ["Nb", 0.8551, 0.1028, 0.9864], ["Nb", 0.8122, 0.9428, 0.7047], ["O", 0.4243, 0.6535, 0.83], ["Nb", 0.2969, 0.7367, 0.9021], ["O", 0.6227, 0.25, 0.4649], ["O", 0.4934, 0.1238, 0.6409], ["Nb", 0.5117, 0.9458, 0.622], ["O", 0.8341, 0.0156, 0.8511], ["O", 0.5685, 0.7913, 0.6295], ["Nb", 0.639, 0.1704, 0.6063], ["O", 0.6064, 0.7651, 0.8811], ["O", 0.0349, 0.3481, 0.502], ["O", 0.4888, 0.4314, 0.2377], ["O", 0.5875, 0.2264, 0.2497], ["Nb", 0.0714, 0.9587, 0.8452], ["O", 0.0043, 0.6535, 0.0865], ["N", 0.2271, 0.6139, 0.7908], ["Nb", 0.1745, 0.3638, 0.558], ["O", 0.6642, 0.0425, 0.2102], ["O", 0.9098, 0.3923, 0.3467], ["Nb", 0.5406, 0.4524, 0.0874], ["O", 0.1872, 0.8498, 0.8417], ["O", 0.983, 0.2507, 0.7305], ["N", 0.8803, 0.6378, 0.588], ["O", 0.4069, 0.1803, 0.846], ["O", 0.8288, 0.8856, 0.5468], ["O", 0.6222, 0.0241, 0.4822], ["O", 0.818, 0.2541, 0.8721], ["O", 0.8025, 0.1458, 0.6302], ["Nb", 0.1014, 0.7193, 0.4417], ["Ti", 0.5578, 0.6889, 0.7555], ["Ti", 0.8356, 0.4841, 0.2553], ["N", 0.9783, 0.664, 0.8256], ["O", 0.3536, 0.8381, 0.1906], ["O", 0.8395, 0.3999, 0.5828], ["O", 0.3914, 0.3969, 0.7772], ["Ti", 0.3038, 0.1342, 0.4419], ["O", 0.6625, 0.998, 0.6906], ["Nb", 0.8331, 0.6123, 0.7473], ["O", 0.4378, 0.1567, 0.3857], ["O", 0.8955, 0.2415, 0.0651], ["O", 0.4203, 0.4671, 0.9847], ["O", 0.6831, 0.7047, 0.4673], ["O", 0.8651, 0.4689, 0.097], ["Ti", 0.7517, 0.907, 0.1759], ["Nb", 0.8332, 0.288, 0.7077], ["O", 0.2257, 0.2913, 0.9405], ["O", 0.4201, 0.9278, 0.4948], ["Nb", 0.8879, 0.3768, 0.9695], ["Nb", 0.9316, 0.7286, 0.9828], ["O", 0.0223, 0.1121, 0.9172], ["Nb", 0.3383, 0.0806, 0.741], ["O", 0.7026, 0.4267, 0.2753], ["N", 0.2424, 0.2781, 0.4497], ["Nb", 0.826, 0.7545, 0.4565], ["O", 0.8501, 0.4515, 0.8072], ["O", 0.6675, 0.2922, 0.6995], ["Nb", 0.3495, 0.8694, 0.3485], ["O", 0.859, 0.0043, 0.1125], ["O", 0.2675, 0.0085, 0.3488], ["N", 0.472, 0.5992, 0.6292], ["O", 0.1135, 0.7446, 0.5987], ["O", 0.2271, 0.7741, 0.377], ["Ti", 0.5875, 0.3752, 0.3461], ["Nb", 0.9383, 0.4834, 0.4914], ["O", 0.4559, 0.2611, 0.0525], ["O", 0.1881, 0.2854, 0.7073], ["Nb", 0.5656, 0.0796, 0.3439], ["O", 0.0012, 0.8787, 0.9614], ["Nb", 0.0887, 0.6311, 0.7198], ["Nb", 0.3707, 0.3183, 0.9261], ["O", 0.8028, 0.7973, 0.7554], ["Nb", 0.5949, 0.177, 0.0915], ["Nb", 0.3537, 0.5395, 0.7121], ["Nb", 0.4718, 0.8981, 0.1025], ["O", 0.7802, 0.8413, 0.3086], ["O", 0.6794, 0.6017, 0.7301], ["O", 0.1918, 0.0812, 0.8151], ["O", 0.857, 0.5958, 0.3676], ["Nb", 0.5416, 0.6463, 0.4918], ["O", 0.0292, 0.3604, 0.9254], ["N", 0.6152, 0.5876, 0.0747], ["Ti", 0.6815, 0.7102, 0.0063], ["O", 0.0742, 0.5643, 0.4299], ["N", 0.4089, 0.9382, 0.7408], ["O", 0.9772, 0.7914, 0.3955], ["O", 0.49, 0.0511, 0.0635], ["Nb", 0.1046, 0.2383, 0.8375], ["O", 0.4467, 0.7265, 0.397], ["O", 0.7985, 0.6414, 0.9268], ["O", 0.4883, 0.9542, 0.2828], ["O", 0.8059, 0.7917, 0.0731], ["O", 0.4062, 0.8442, 0.9718], ["O", 0.0486, 0.4964, 0.6491], ["O", 0.2648, 0.498, 0.5842], ["O", 0.9862, 0.9483, 0.7177], ["O", 0.6141, 0.8354, 0.1126], ["O", 0.2527, 0.6785, 0.0264], ["O", 0.2818, 0.0912, 0.5923], ["O", 0.6996, 0.1164, 0.9969], ["O", 0.6449, 0.3323, 0.0494]]}, "run_times": ["r²SCAN and HSE06 on the channel's crystal in our DFT code (8 atoms): 8 s on 16 vCPUs (Intel Xeon).", "melt, quench and vibrations of the glass with PET-MAD, 6 runs (102 atoms): 1,437 to 2,042 s each on 4 vCPUs (AMD EPYC, Intel Xeon).", "r²SCAN relaxation of the glass in our DFT code, 6 runs (102 atoms): 473 to 756 s each on 16 vCPUs (AMD EPYC, Intel Xeon).", "levels of the glass in our DFT code, once with HSE06 and twice with dielectric-dependent PBE0, 6 runs (102 atoms): 294 to 626 s each on 16 vCPUs (AMD EPYC, Intel Xeon).", "melt and quench of the insulator on the channel with PET-MAD, 10 runs (278 atoms): 793 to 4,846 s each on 16 vCPUs (AMD EPYC, Intel Xeon).", "r²SCAN relaxation of the stack in our DFT code, 10 runs (374 atoms): 281 to 1,513 s each on 16 vCPUs (AMD EPYC, Intel Xeon)."]}